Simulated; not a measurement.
{"series": "the step H in the O vacancy → the vacancy + H on a nearby anion, in a cell of charge +1, at the O vacancy of amorphous HfO₂ in a stack of amorphous HfO₂ on amorphous In₂O₃, by its depth at interface 2, amorphous In₂O₃ over amorphous HfO₂", "what_changes": "its depth, and with it the local bonds and strain, which differ from site to site", "about": "These values are gathered from the members' own records, and the series may have further members that aren't given here. A pair of members is compared in the methods that have both. The methods disagree on it if two put it in opposite orders, each by more than any stated margin, and it's otherwise too close to tell if one is within that margin. Signs are counted likewise. A percentage is null where the mean size is within the margin. Agreement between methods doesn't show that they're right.", "quantities": [{"quantity": "the barrier from the start, in eV", "methods_and_checks": ["Plane-wave PAW DFT, with waves that fade out about a cutoff of 510 eV and end at 561, the one k-point (¼, ¼, ¼) and 0.01 eV of Gaussian smearing. A learned potential proposed each route, and r²SCAN and HSE06 each relaxed its ends and its elastic band, unless a member's note says otherwise. The other hybrids are single points on HSE06's path, and the other functionals on r²SCAN's. Each member has its own lowest route, so the partner atoms can differ, as well as what the series changes. A route has a start and an end. Each is this route's own local minimum, with the reactants or the products side by side, and their lowest form can lie well under it. Against 10 measured activation energies of H₂'s reaction with dangling bonds and of the H's loss, with zero-point terms, HSE06 was 0.35 eV off on average (16% of their size). That missed our marks, but beat predicting no change between like cases. The others' mean misses were: HISS 0.36 eV (17%), r²SCAN 0.39 eV (18%). At the Si and Ge of a channel, its barriers counted from H₂ in the gas were on average 0.33 eV too low (21%), and its energies to free an H atom 0.48 eV too high (18%). Some of the measured barriers count from H₂ dissolved in the oxide, which could move that first error by 0.1 eV (6%) either way. Those are all in Si, SiGe, SiC or SiO₂, and no other material's, passivant's or step's energy was checked."], "members": [{"member": "at a depth of -0.3 Å (O182, which was bonded to two Hf and two In)", "note": "In r²SCAN another route's end, with the products placed otherwise, lies 0.52 eV under this one's, so the barrier from there is that much higher. The two paths differ in whether In35–O101 and In33–O242 change, so some of the functionals' spread may come from that.", "HSE06": 1.42, "HISS": 1.79, "r²SCAN": 1.31}, {"member": "at a depth of 0.7 Å (O192, which was bonded to two Hf and two In)", "note": "In HSE06 O77 has left its own site at the end, and lies 0.3 Å from the vacancy's. So the vacancy has moved, and the energies that use the end include that move. In HSE06 and r²SCAN an atom over 5 Å away moves by over 0.4 Å between the ends, so the energies may include a change in the stack itself. The two paths differ in whether In2–O122, In14–O82, In22–O75, In16–O53 and Hf138–O184 change, so some of the functionals' spread may come from that.", "HSE06": 1.91, "HISS": 2.12, "r²SCAN": 1.92}], "agreement": {"margin": 0.05, "all methods": {"on_each_member's_sign": {"agree": 2, "disagree": 0}, "on_each_pair's_order": {"agree": 1, "disagree": 0}}, "HISS against HSE06": {"on_each_member's_sign": {"agree": 2, "disagree": 0}, "on_each_pair's_order": {"agree": 1, "disagree": 0}, "mean_difference": 0.29, "mean_absolute_difference_as_percent_of_the_mean_size": 17.4, "mean_absolute_difference_in_changes_between_members_as_percent_of_their_mean_size": 32.7}, "r²SCAN against HSE06": {"on_each_member's_sign": {"agree": 2, "disagree": 0}, "on_each_pair's_order": {"agree": 1, "disagree": 0}, "mean_difference": -0.05, "mean_absolute_difference_as_percent_of_the_mean_size": 3.6, "mean_absolute_difference_in_changes_between_members_as_percent_of_their_mean_size": 24.5}}}]}